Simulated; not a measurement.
{"series": "Ions by the loss of NCO from Ti(NCO)X3, in the gas", "what_changes": "the ligand X", "about": "These values are gathered from the members' own records, and the series may have further members that aren't given here. A pair of members is compared in the methods that have both. The methods disagree on it if two put it in opposite orders, each by more than any stated margin, and it's otherwise too close to tell if one is within that margin. Signs are counted likewise. A percentage is null where the mean size is within the margin. Agreement between methods doesn't show that they're right.", "quantities": [{"quantity": "the threshold at 0 K of dissociative attachment, with the electron on what is lost, in eV", "methods_and_checks": ["A threshold is the least energy that an electron has to bring for the parts at rest, with no barrier or resonance calculated, and a negative one means that the step gives out energy. Single points in PySCF, in a triple-zeta basis with diffuse functions (quadruple zeta for CCSD(T)), on ωB97X-D3(BJ) structures, with a shared spin–orbit shift and, unless the value is vertical, zero-point energy. A member may never have been made. Each ion has the lowest form that any start reached. Other isomers weren't searched for, and may lie lower. Thresholds of attachment aren't checked against measurements."], "members": [{"member": "e⁻ + TiCl3(NCO) → TiCl3 + NCO⁻ (X = Cl)", "ωB97M-V": 0.27, "PBE0-D3(BJ)": 0.56, "r²SCAN-D4": 0.87, "B2GP-PLYP-D3(BJ)": 0.71, "CCSD(T)": 0.62}, {"member": "e⁻ + Ti(NCO)(NMe2)3 → Ti(NMe2)3 + NCO⁻ (X = NMe2, dimethylamido)", "ωB97M-V": 1.32, "PBE0-D3(BJ)": 1.49, "r²SCAN-D4": 1.67, "B2GP-PLYP-D3(BJ)": 1.74}, {"member": "e⁻ + Ti(NCO)(OMe)3 → Ti(OMe)3 + NCO⁻ (X = OMe, methoxo)", "ωB97M-V": 0.73, "PBE0-D3(BJ)": 0.92, "r²SCAN-D4": 1.17, "B2GP-PLYP-D3(BJ)": 1.03}], "agreement": {"margin": 0.05, "all methods": {"on_each_member's_sign": {"agree": 3, "disagree": 0}, "on_each_pair's_order": {"agree": 3, "disagree": 0}}, "PBE0-D3(BJ) against ωB97M-V": {"on_each_member's_sign": {"agree": 3, "disagree": 0}, "on_each_pair's_order": {"agree": 3, "disagree": 0}, "mean_difference": 0.217, "mean_absolute_difference_as_percent_of_the_mean_size": 28.0, "mean_absolute_difference_in_changes_between_members_as_percent_of_their_mean_size": 11.4}, "r²SCAN-D4 against ωB97M-V": {"on_each_member's_sign": {"agree": 3, "disagree": 0}, "on_each_pair's_order": {"agree": 3, "disagree": 0}, "mean_difference": 0.463, "mean_absolute_difference_as_percent_of_the_mean_size": 59.9, "mean_absolute_difference_in_changes_between_members_as_percent_of_their_mean_size": 23.8}, "B2GP-PLYP-D3(BJ) against ωB97M-V": {"on_each_member's_sign": {"agree": 3, "disagree": 0}, "on_each_pair's_order": {"agree": 3, "disagree": 0}, "mean_difference": 0.387, "mean_absolute_difference_as_percent_of_the_mean_size": 50.0, "mean_absolute_difference_in_changes_between_members_as_percent_of_their_mean_size": 13.3}}}, {"quantity": "the threshold at 0 K of dissociative ionisation, in eV", "methods_and_checks": ["A threshold is the least energy that an electron has to bring for the parts at rest, with no barrier or resonance calculated, and a negative one means that the step gives out energy. Single points in PySCF, in a triple-zeta basis with diffuse functions (quadruple zeta for CCSD(T)), on ωB97X-D3(BJ) structures, with a shared spin–orbit shift and, unless the value is vertical, zero-point energy. A member may never have been made. Each ion has the lowest form that any start reached. Other isomers weren't searched for, and may lie lower. The check that follows covers only the members that are marked as within it. On 16 measured thresholds of dissociative ionisation (of halomethanes, three hydrides and three carbonyls), ωB97M-V is off by a mean of 0.25 eV (2.1%), which passes the limit of 3% that was set beforehand, as do its trends."], "members": [{"member": "e⁻ + TiCl3(NCO) → TiCl3⁺ + NCO + 2 e⁻ (X = Cl)", "ωB97M-V": 12.93, "PBE0-D3(BJ)": 12.95, "r²SCAN-D4": 12.89, "B2GP-PLYP-D3(BJ)": 13.06, "CCSD(T)": 13.05}, {"member": "e⁻ + Ti(NCO)(NMe2)3 → Ti(NMe2)3⁺ + NCO + 2 e⁻ (X = NMe2, dimethylamido)", "ωB97M-V": 10.56, "PBE0-D3(BJ)": 10.5, "r²SCAN-D4": 10.42, "B2GP-PLYP-D3(BJ)": 10.63}, {"member": "e⁻ + Ti(NCO)(OMe)3 → Ti(OMe)3⁺ + NCO + 2 e⁻ (X = OMe, methoxo)", "ωB97M-V": 10.98, "PBE0-D3(BJ)": 10.96, "r²SCAN-D4": 10.92, "B2GP-PLYP-D3(BJ)": 11.05}], "agreement": {"margin": 0.05, "all methods": {"on_each_member's_sign": {"agree": 3, "disagree": 0}, "on_each_pair's_order": {"agree": 3, "disagree": 0}}, "PBE0-D3(BJ) against ωB97M-V": {"on_each_member's_sign": {"agree": 3, "disagree": 0}, "on_each_pair's_order": {"agree": 3, "disagree": 0}, "mean_difference": -0.02, "mean_absolute_difference_as_percent_of_the_mean_size": 0.3, "mean_absolute_difference_in_changes_between_members_as_percent_of_their_mean_size": 3.4}, "r²SCAN-D4 against ωB97M-V": {"on_each_member's_sign": {"agree": 3, "disagree": 0}, "on_each_pair's_order": {"agree": 3, "disagree": 0}, "mean_difference": -0.08, "mean_absolute_difference_as_percent_of_the_mean_size": 0.7, "mean_absolute_difference_in_changes_between_members_as_percent_of_their_mean_size": 4.2}, "B2GP-PLYP-D3(BJ) against ωB97M-V": {"on_each_member's_sign": {"agree": 3, "disagree": 0}, "on_each_pair's_order": {"agree": 3, "disagree": 0}, "mean_difference": 0.09, "mean_absolute_difference_as_percent_of_the_mean_size": 0.8, "mean_absolute_difference_in_changes_between_members_as_percent_of_their_mean_size": 2.5}}}, {"quantity": "the threshold at 0 K of dissociative attachment, with the electron on what remains, in eV", "methods_and_checks": ["A threshold is the least energy that an electron has to bring for the parts at rest, with no barrier or resonance calculated, and a negative one means that the step gives out energy. Single points in PySCF, in a triple-zeta basis with diffuse functions (quadruple zeta for CCSD(T)), on ωB97X-D3(BJ) structures, with a shared spin–orbit shift and, unless the value is vertical, zero-point energy. A member may never have been made. Each ion has the lowest form that any start reached. Other isomers weren't searched for, and may lie lower. Thresholds of attachment aren't checked against measurements."], "members": [{"member": "e⁻ + TiCl3(NCO) → TiCl3⁻ + NCO (X = Cl)", "note": "ωB97M-V is 0.66 eV from CCSD(T) for this value, so the main value is unsure. CCSD(T) is unsure, since its triples move it by 0.97 eV for this value.", "ωB97M-V": 1.58, "PBE0-D3(BJ)": 1.94, "r²SCAN-D4": 2.39, "B2GP-PLYP-D3(BJ)": 2.31, "CCSD(T)": 2.24}, {"member": "e⁻ + Ti(NCO)(NMe2)3 → Ti(NMe2)3⁻ + NCO (X = NMe2, dimethylamido)", "note": "The singlet of Ti(NMe2)3⁻ lies too close to its triplet to be sure of its spin.", "ωB97M-V": 4.77, "PBE0-D3(BJ)": 4.82, "r²SCAN-D4": 5.01, "B2GP-PLYP-D3(BJ)": 5.37}, {"member": "e⁻ + Ti(NCO)(OMe)3 → Ti(OMe)3⁻ + NCO (X = OMe, methoxo)", "ωB97M-V": 4.15, "PBE0-D3(BJ)": 4.42, "r²SCAN-D4": 4.57, "B2GP-PLYP-D3(BJ)": 4.66}], "agreement": {"margin": 0.05, "all methods": {"on_each_member's_sign": {"agree": 3, "disagree": 0}, "on_each_pair's_order": {"agree": 3, "disagree": 0}}, "PBE0-D3(BJ) against ωB97M-V": {"on_each_member's_sign": {"agree": 3, "disagree": 0}, "on_each_pair's_order": {"agree": 3, "disagree": 0}, "mean_difference": 0.227, "mean_absolute_difference_as_percent_of_the_mean_size": 6.5, "mean_absolute_difference_in_changes_between_members_as_percent_of_their_mean_size": 9.7}, "r²SCAN-D4 against ωB97M-V": {"on_each_member's_sign": {"agree": 3, "disagree": 0}, "on_each_pair's_order": {"agree": 3, "disagree": 0}, "mean_difference": 0.49, "mean_absolute_difference_as_percent_of_the_mean_size": 14.0, "mean_absolute_difference_in_changes_between_members_as_percent_of_their_mean_size": 17.9}, "B2GP-PLYP-D3(BJ) against ωB97M-V": {"on_each_member's_sign": {"agree": 3, "disagree": 0}, "on_each_pair's_order": {"agree": 3, "disagree": 0}, "mean_difference": 0.613, "mean_absolute_difference_as_percent_of_the_mean_size": 17.5, "mean_absolute_difference_in_changes_between_members_as_percent_of_their_mean_size": 6.9}}}]}